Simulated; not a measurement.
{"formula": "LiH2PO4", "space_group": "Pna2_1", "property": "a calculation that gave no result", "of": {"calculation": "a switching path"}, "method": {"name": "a switching path, for the crystal as relaxed in r²SCAN", "program": "The DFT code for the ground state"}, "notes": ["The remaining notes are on the crystal's structure and ground state.", "The gap in r²SCAN is typically 20 to 30% too narrow, by our tests."], "structure": {"cell": {"a": 6.249, "b": 7.606, "c": 6.862}, "sites": [["Li", "4a", 0.0128, 0.2299, 0], ["H", "4a", -0.0217, 0.1055, 0.5627], ["H", "4a", 0.0452, 0.6415, 0.8859], ["P", "4a", 0.2022, 0.571, 0.1732], ["O", "4a", 0.0667, 0.4087, 0.1936], ["O", "4a", 0.0695, 0.004, 0.5994], ["O", "4a", 0.1154, 0.6951, 0.0057], ["O", "4a", 0.2293, 0.6854, 0.3495]], "relaxed_in": "r²SCAN", "starting_structure": "a measured one from the Crystallography Open Database"}, "ground_state": {"method": "r²SCAN", "program": "dft", "energy_above_hull_meV_per_atom": 0, "magnetic_order": "none"}, "notes_on_the_results": {"notes": ["The polarisation would be the change from a reference, a non-polar structure halfway to the reversed crystal, and each near one that DFT was given couldn't be relaxed, or changed too far as it relaxed. The search went on to far references, which take a large shear, or a shift of over 1.2 Å for some atom or 0.56 Å as a root mean square. Their paths' values are printed only for comparison, since a real crystal may well not switch by so long a route. A far one, in space group Pnma, lies 78.9 meV per atom above the crystal. Its unrelaxed path's barrier is 258 meV per atom, and it carries 23.0 μC/cm². Of three far references that were found, DFT was given only the one that a learned potential, PET-OMat, chose after relaxing each itself. No value here is the potential's."]}, "run_times": {"this_calculation": ["r²SCAN relaxation, 5 runs (32 atoms): from 6 s (36 k-points, 2 steps) to 23 s (36 k-points, 16 steps) on 16 vCPUs (AMD EPYC), summing to 64 s.", "The learned potential PET-OMat, screening of polarisation-switching paths (32 atoms, 3 paths): 47 s on 4 vCPUs (AMD EPYC).", "r²SCAN single point (32 atoms, 120 k-points): 10 s on 16 vCPUs (AMD EPYC).", "r²SCAN single point with band energies (32 atoms, 36 k-points, bands at 66 k-points): 13 s on 16 vCPUs (AMD EPYC).", "r²SCAN single point with band energies (32 atoms, 36 k-points, bands at 4 k-points): 19 s on 4 vCPUs (AMD EPYC).", "r²SCAN single point with Berry-phase polarisation, 11 runs (32 atoms, 80 k-points): 56 to 80 s each on 4 vCPUs (AMD EPYC), summing to 14 min.", "Together these used 82 vCPU-minutes."]}}